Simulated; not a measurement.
{"formula": "BaLaZn4", "space_group": "P6/mmm", "property": "relaxed structure and formation energy", "method": {"name": "r²SCAN", "program": "dft", "known_error": "On alloys and other crystals with few anions or none in our tests, it missed measured formation enthalpies by 0.05 eV per atom and volumes by 1.5% on average. Its competing phases and elements may have used one too. Put on one zero, their energies agreed within 0.13 meV per atom in nine of ten, but about one magnetic run in fifty ended in another state."}, "notes": ["A learned potential took the relaxation's first steps, and DFT finished it. No distortion of lower symmetry was looked for, except any that an order of spins or orbitals brings, so the crystal may be unstable against one.", "The hull is built from a list of measured and predicted phases of these elements, in the same method. Most of those were relaxed by a learned potential and then loosely by DFT, which in a few left the potential's cell as it was.", "The states at the Fermi level are averaged over about 0.1 eV.", "The formation energy is relative to bcc Ba, double hcp La and hcp Zn.", "Our list of phases has no other structure of this formula, so none was compared."], "values": {"formation_energy_eV_per_atom": -0.317, "energy_above_hull_meV_per_atom": 3, "cohesive_energy_eV_per_atom": 2.29, "band_gap_eV": 0.0, "states_at_fermi_level_per_eV_per_atom": 0.96, "unenhanced_sommerfeld_coefficient_mJ_per_K2_per_mol_of_atoms": 2.26, "density_g_per_cm3": 5.86, "volume_Å3_per_atom": 25.42, "magnetic_order": "none", "dimensions_of_bonding": 3, "is_polar": false, "nearest_neighbours_Å": {"Zn–Zn": 2.72, "La–Zn": 3.13, "Ba–Zn": 3.64}, "neighbours": {"Ba": "12 Zn at 3.64 Å and 2 La at 3.97 Å", "La": "12 Zn at 3.13 Å and 2 Ba at 3.97 Å", "Zn": "4 Zn (3 at 2.72 and 1 at 3.11 Å), 3 La at 3.13 Å and 3 Ba at 3.64 Å"}, "lowest_mixture_of_other_formulas": [{"formula": "LaZn4", "space_group": "Cmcm", "share_of_atoms": 0.625, "formation_energy_eV_per_atom": -0.372, "structure_is_from": "the Materials Project"}, {"formula": "Ba2Zn", "space_group": "I4/mmm", "share_of_atoms": 0.25, "formation_energy_eV_per_atom": -0.149, "structure_is_from": "the Materials Project"}, {"formula": "LaZn2", "space_group": "Imma", "share_of_atoms": 0.125, "formation_energy_eV_per_atom": -0.4, "structure_is_from": "the Materials Project"}], "energy_above_that_mixture_meV_per_atom": 3}, "structure": {"cell": {"a": 4.711, "c": 7.936}, "sites": [["Ba", "1a", 0, 0, 0], ["La", "1b", 0, 0, 0.5], ["Zn", "4h", "1/3", "2/3", 0.3043]], "relaxed_in": "r²SCAN", "before_relaxation": {"source": "a guess, made by putting other elements into another crystal's structure, and relaxing or resizing it with learned potentials", "space_group": "P6/mmm", "cell": {"a": 4.673, "c": 7.988}, "sites": [["Ba", "1a", 0, 0, 0], ["La", "1b", 0, 0, 0.5], ["Zn", "4h", "1/3", "2/3", 0.301]]}}, "notes_on_the_results": {"notes": ["The relaxed crystal is itself among the listed phases, one built by analogy with a form of LaScZn₄.", "No lower state came from starting with parallel spins. The first, coarse run had moments, which died in the relaxation."]}, "run_times": {"relaxation_and_ground_state": ["The learned potential PET-MAD, first guess at the structure, which DFT may not use (6 atoms): 18 s on 4 vCPUs (AMD EPYC).", "r²SCAN single point, 5 runs (6 atoms): from 6 s (320 k-points, light settings) to 13 s (320 k-points, spin-polarised, light settings) on 4 vCPUs (AMD EPYC), summing to 52 s.", "r²SCAN relaxation, 2 runs (6 atoms, 320 k-points, spin-polarised, 5 steps): 14 to 17 s each on 16 vCPUs (AMD EPYC).", "r²SCAN single point with band energies (6 atoms, 405 k-points, bands at 138 k-points): 15 s on 4 vCPUs (AMD EPYC).", "Together these used 14 vCPU-minutes."]}}